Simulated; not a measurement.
{"formula": "CeNi9In2", "space_group": "P4/mbm", "property": "magnetic ground state among collinear orders", "method": {"name": "r²SCAN", "program": "dft", "known_error": "On metals of V to Ni other than oxides and halides in our tests, it told rightly whether a magnet has a net moment or is an antiferromagnet in 82 of 96, made strong magnets' net moments 14% too large on average, and gave moments to 13 of 22 that have no magnetic order. Its competing phases and elements may have used any of our builds. Put on one zero, their energies agreed within 0.13 meV per atom in nine of ten, but about one magnetic run in fifty ended in another state."}, "notes": ["The moments are spins alone, and a site's is that within a sphere whose radius is about 0.4 of its atom's shortest bond.", "A label such as Ni1 counts that element's sites, in the structure's order.", "A real form can lie above another if it is made at high pressure or temperature. DFT can also misrank two forms, as r²SCAN puts rutile above anatase, and hcp Co above bcc.", "r²SCAN leaves the 4f electron of trivalent Ce at the Fermi level, which can make an insulator a metal. A partly filled 4f shell has several states in r²SCAN, and a calculation can end in one that is up to 0.1 eV per atom above the lowest.", "Plain r²SCAN's moments in the antiferromagnetic metals that we tested were about right where the measured ones are large, but 1 to 2 μB too high where those are about 2 μB or less. Plain r²SCAN also gives moments, small or large, to many metals that have no magnetic order."], "caution": "Some of these results are doubtful; see the notes after them.", "structure": {"cell": {"a": 8.172, "c": 4.846}, "sites": [["Ce", "2a", 0, 0, 0], ["Ni", "2c", 0, 0.5, 0.5], ["Ni", "8j", 0.065, 0.2062, 0.5], ["Ni", "8k", 0.1765, 0.6765, 0.2526], ["In", "4g", 0.3765, 0.8765, 0]], "relaxed_in": "r²SCAN", "starting_structure": "a calculated one from the Materials Project"}, "values": {"magnetic_order": "antiferromagnetic", "kind_of_order_is_decided_in_this_method": true, "net_moment_μB_per_formula_unit": 0.0, "site_moments_μB": {"Ni1": [0.54, -0.54], "Ni2": [0.58, -0.58], "Ni3": [0.46, -0.46]}, "list_of_orders": [{"order": "the ground state's order (spins opposed in all of the Ni3–Ni3 pairs at 2.44 Å and none of the Ni2–Ni2 pairs at 3.54 Å)", "energy_meV_per_magnetic_atom": -4.0}, {"order": "Ce opposed to Ni (spins opposed in none of the Ni3–Ni3 pairs at 2.44 Å, none of the Ni2–Ni2 pairs at 3.54 Å and all of the Ce–Ni2 pairs at 3.00 Å) (0.6 μB on Ce)", "energy_meV_per_magnetic_atom": 0}, {"order": "spins opposed in none of the Ni3–Ni3 pairs at 2.44 Å and all of the Ni2–Ni2 pairs at 3.54 Å (0.3 μB on only 2/3 of the Ni)", "energy_meV_per_magnetic_atom": 11.9}]}, "measured": ["Measurements find no magnetic order, at low temperatures (quoted by Kurleto et al., arXiv:1504.02415, 2015)."], "ground_state": {"method": "r²SCAN", "program": "dft", "energy_above_hull_meV_per_atom": 19}, "notes_on_the_results": {"notes": ["By their coarse meshes of k-points, the list's energies can be several meV off.", "Another structure of this formula, one from Alexandria in space group R-3m, lies 6 meV per atom below the crystal.", "Spins are parallel out to 2.40 Å, and opposed in all of the Ni3–Ni3 pairs at 2.45 Å and in none of the Ni1–Ni2 pairs at 2.46 Å. The spins form (001) layers 1.2 to 2.4 Å apart, three up and three down.", "This is the lowest state found from 85 collinear starts. The list's distances and energies, per Ni, are from rougher runs with fewer k-points, on the structure relaxed from parallel spins. With the two compared states relaxed and with the full k-points, this state lies 4.5 meV per Ni below the state that parallel spins led to. Some spins of a parallel start turned over by themselves, so there is no relaxed parallel state to compare with. The list leaves out the state without moments, which lies at +13.6."]}}